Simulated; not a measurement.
{"formula": "Ti4Pt3Cu4", "space_group": "Immm", "property": "plasma frequency and Fermi velocity", "method": {"name": "r²SCAN", "program": "The DFT code and BoltzTraP2 26.3.1", "known_error": "In our tests on 28 metals, its plasma frequencies missed the measured ones by 13% in the median and were mostly too high, most of all in the magnets Fe and FeSn, at 1.7 and 2.6 times the measured."}, "notes": ["BoltzTraP2 interpolated the bands from 5922 irreducible k-points. The sums over the Fermi surface are at 300 K, without spin–orbit coupling. The plasma frequency is Drude's, unscreened. All electrons are taken to have one mean free path λ, which isn't calculated. Correlations that make electrons heavier are left out.", "These are the figures of the magnetic order that is given, and can change much with that order."], "caution": "The crystal's structure or ground state is in some doubt; see the notes after the results.", "values": {"plasma_frequency_eV": 3.97, "rms_fermi_velocity_1e5_m_per_s": 3.95, "resistivity_times_mean_free_path_1e-16_ohm_m2": 13.1, "lowest_plasma_frequency_eV": 1.09, "highest_plasma_frequency_eV": 5.03, "resistivity_times_mean_free_path_along_best_axis_1e-16_ohm_m2": 8.36, "resistivity_times_mean_free_path_along_worst_axis_1e-16_ohm_m2": 161}, "structure": {"cell": {"a": 2.792, "b": 3.726, "c": 29.869}, "sites": [["Ti", "4i", 0, 0, 0.1833], ["Ti", "4i", 0, 0, 0.4511], ["Pt", "2a", 0, 0, 0], ["Pt", "4i", 0, 0, 0.3615], ["Cu", "4i", 0, 0, 0.0927], ["Cu", "4i", 0, 0, 0.2692]], "relaxed_in": "r²SCAN", "starting_structure": "a calculated one from the Alexandria database"}, "ground_state": {"method": "r²SCAN", "program": "dft", "energy_above_hull_meV_per_atom": 31, "magnetic_order": "antiferromagnetic", "kind_of_order_is_decided_in_this_method": false}, "notes_on_the_results": {"notes": ["The plasma frequency is 5.03 eV along b, 4.55 along a and 1.09 along c, with a root mean square of 3.97. On their own k-mesh, these sums have 0.55 states per eV and atom at the Fermi level.", "The resistivity times λ is 8.36 × 10⁻¹⁶ Ω m² along b, 9.66 along a and 161 along c, with a harmonic mean of 13.1.", "The remaining notes are on the crystal's structure and ground state.", "The magnetic order is undecided, since the lowest states are too close to rank with confidence. DFT often gives a metal weak moments that the real one lacks, so this one's may not be real."]}, "run_times": {"this_property": ["r²SCAN single point with band energies, 56 runs (22 atoms, 324 k-points, spin-polarised): from 69 s to 2.9 min (both of those: bands at 160 k-points) on 16 vCPUs, summing to 1.8 h.", "BoltzTraP2, band interpolation and Boltzmann transport, 5 runs (22 atoms, 44 bands): from 5 s (77 irreducible k-points) to 42 s (2,337 irreducible k-points) on 4 vCPUs (Intel Xeon), summing to 71 s.", "BoltzTraP2, band interpolation and Boltzmann transport (22 atoms, 44 bands, 5,922 irreducible k-points): 2.9 min on 32 vCPUs (AMD EPYC).", "Together these used 30 vCPU-hours."]}}